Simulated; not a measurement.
{"step": "SiCl3CH3* → CH3* + SiCl3*", "face": "Mo₅Si₃(110)", "about": "Part of a network of reactions for the thermal atomic layer deposition of Mo5Si3 on itself. The slab was cut from the crystal at rev-vdW-DF2's lattice (a = 9.661, c = 4.905 Å), and is 6.8 Å thick, with its lowest 39% of atoms held and Si outermost. In rev-vdW-DF2 it had the lowest surface energy of 18 endings of 3 low-index faces that aren't polar, each in its smallest cell, at chemical potentials midway between those of the film's equilibria with its two neighbouring solids. In rev-vdW-DF2's tests of this slab with Cl, CO and an adatom, a finer k-mesh than the energies' moved an energy of adsorption by up to 0.01 eV (0.7%), a wider cell (where the site was the same) by 0.010 eV (0.5%), and more held layers by 0.11 eV (5.8%), where the percentages are of those energies' mean size.", "method": "Plane-wave PAW DFT in our DFT code. rev-vdW-DF2 made the structures and vibrations, from starts that learned potentials proposed, and r²SCAN+rVV10, optB88-vdW and RPBE are single points on those structures. optB88-vdW is close kin to rev-vdW-DF2, so their agreement shows little, and RPBE has no dispersion, so it binds large fragments too weakly. A star marks what is adsorbed. Each fragment is alone in its cell on a clean face, where a film that grows is crowded and rough. Energies are electronic, with no zero-point energy unless they say so. The slab is Mo30Si24, with its lowest 21 atoms held, in a cell of 1.01 nm² by 25 Å, with a dipole correction. Its k-mesh is 2×2 shifted for structures and 3×3 for energies, which are extrapolated from a Gaussian smearing of 0.2 eV. Each energy had a search for lower electronic states. rev-vdW-DF2's also tested for a magnet, and the other methods have spin only where it found one. Wavenumbers are with the slab held still, so by the reduced mass the stretch of a bond to one of its atoms is too low, by up to about half where that atom is much the lighter. Reactants and products are each at their lowest found, and apart, from runs that aren't among those timed here. For a metal complex that any cycle doses, a whole silane, H2, O2, O3 and N2O, that is only among the forms in which it lands from the gas. Free molecules and solids were relaxed in rev-vdW-DF2 too, in cells and meshes of their own, and each method has one cutoff for them and the slab. Atoms count as bonded within 1.22 times the sum of their covalent radii plus 0.1 Å, and hollows of different stacking aren't told apart.", "search": "The learned potential PET-MAD began 36 scans and 80 guesses with the bonds half made, and refined the lowest. Another learned potential climbed from 32 copies of the lowest tops. DFT tried 2 of the lowest paths, and a lower one may exist. Moves between sites and conformers are taken to be faster than the step. One calculator jumped between all these structures, which is the likely cause of any warning on its trajectory's energy.", "known_errors": ["Against 15 barriers of small molecules on Ru, Rh, Ir and NiAl, derived from measurements (three are those of functionals that match molecular beams, one of them RPBE), the mean absolute error was 0.41 eV (46% of the mean size) in rev-vdW-DF2, 0.50 (55%) in r²SCAN+rVV10, 0.35 (39%) in optB88-vdW and 0.16 (18%) in RPBE. On average rev-vdW-DF2 put the 7 from the gas 0.56 eV (77%) too low, the 5 splittings on the surface 0.29 eV (31%) too low and the 3 recombinations 0.28 eV (22%) too high. In rev-vdW-DF2, 29 differences between them of over 0.2 eV (0.87 on average) were 58% off, and 86% had the right sign. So rev-vdW-DF2 missed our pass mark (0.2 eV and 25%, with differences under 50% off and 85% right in sign). RPBE met it. Trends between faces are barely tested. No measured case had a halogen, a precursor or a large ligand, or was on Mo or a silicide.", "A random 162 steps were searched again on PET-MAD alone, about three times as hard and from another seed. In rev-vdW-DF2 its top was over 0.1 eV lower (about 14% of a typical barrier) in 24, and that much higher in 11. Only 10 of the lower ones were converged saddles that lead to the products, and those were at most 0.5 eV lower.", "As a test of the program alone, VASP made r²SCAN+rVV10 single points on the same structures for 1099 steps of smaller fragments without spin. Its barriers differed from our DFT code's by a mean 0.004 eV (0.6% of their mean size), and by at most 0.03."], "outcome": "On the lowest proposed path DFT couldn't converge this step's saddle, so the barrier is only an estimate, which may be too high or too low. The top is no stationary point: DFT relaxed it with its reacting coordinates held where PET-MAD's path was highest, and with springs on any other bond within the adsorbate that was about to part. Its distances from the slab were held too, as a first relaxation slid away from that point or was otherwise unsound. ", "reaction_energy_eV": {"rev-vdW-DF2": -0.66, "r²SCAN+rVV10": -0.6, "optB88-vdW": -0.55, "RPBE": 0.07, "range": "0.73 eV, 155% of their mean size (0.11 eV without RPBE)", "signs": "differ, but only by RPBE's"}, "in_rev-vdW-DF2": {"apart": {"SiCl3CH3*": "no bond to the slab", "CH3*": "C to 2 Mo; H to 1 Mo", "SiCl3*": "Cl to 1 Mo; Si to 1 Mo"}, "at_the_top": {"bonds_to_the_slab_Å": {"Si5–Si(s)": [2.72], "Si5–Mo(s)": [2.88], "Cl8–Mo(s)": [2.45, 2.53]}, "own_bonds_Å": {"C1–H2": 1.1, "C1–H3": 1.1, "C1–H4": 1.1, "C1–Si5": 2.15, "Si5–Cl6": 2.11, "Si5–Cl7": 2.17, "Si5–Cl8": 2.6}, "bader_charge_e": -0.62, "bader_charges_e": {"C1": -0.48, "H2": 0.0, "H3": 0.03, "H4": 0.04, "Si5": 1.75, "Cl6": -0.73, "Cl7": -0.68, "Cl8": -0.55}, "work_function_eV": {"clean": 4.92, "with_it": 5.22}, "d_band_centre_of_the_bonded_atoms_when_clean_eV": -0.32, "largest_move_of_a_slab_atom_Å": 0.39, "wavenumbers_cm-1": "9i 52 56 81 97 103 118 150 180 196 222 267 274 321 398 453 721 746 1134 1377 1383 2951 3054 3064", "structure_Å": "C1 0.00 0.00 2.92; H2 0.72 0.44 2.21; H3 -0.70 0.76 3.29; H4 0.52 -0.50 3.74; Si5 -1.26 -1.54 2.11; Cl6 -0.31 -3.41 2.27; Cl7 -2.43 -1.62 3.94; Cl8 -3.52 -2.45 1.22; Mo(s) -2.12 -1.47 -0.63; Si(s) 0.24 -0.83 -0.04; Mo(s) -4.03 -3.50 -0.94"}}, "notes": ["SiCl3CH3* is taken as it lands from the gas, with no full bond from its Si to the slab. A form with one may be much lower, and may be the one in which it lands on another face.", "In RPBE the reactant lies above the free molecule at this structure, so that method's rates here mean little."], "run_times": ["a search for a fragment's poses with the learned potential PET-MAD (62 atoms): 338 s on 16 vCPUs (AMD EPYC).", "a search for a step's saddles with the learned potential PET-MAD (62 atoms): 3,136 s on 16 vCPUs (Intel Xeon).", "rev-vdW-DF2 search for a saddle and its ends in our DFT code, with the learned potential PET-MAD choosing the steps (62 atoms): 2,751 s on 16 vCPUs (AMD EPYC).", "rev-vdW-DF2 relaxation of a slab in our DFT code (54 atoms): 20 s on 16 vCPUs (AMD EPYC).", "rev-vdW-DF2 single point on a slab in our DFT code, with a search for lower electronic states, 3 runs (54 to 62 atoms): 17 to 598 s each on 16 vCPUs (AMD EPYC, Intel Xeon).", "r²SCAN+rVV10 single point on a slab in our DFT code, with a search for lower electronic states, 2 runs (54 to 62 atoms): 51 to 172 s each on 16 vCPUs (AMD EPYC, Intel Xeon).", "optB88-vdW single point on a slab in our DFT code, with a search for lower electronic states, 2 runs (54 to 62 atoms): 41 s each on 16 vCPUs (AMD EPYC, Intel Xeon).", "RPBE single point on a slab in our DFT code, with a search for lower electronic states, 2 runs (54 to 62 atoms): 41 to 84 s each on 16 vCPUs (Intel Xeon).", "searches for saddles and their ends with a learned potential, and not DFT (62 atoms): 35 s on one shared H100.", "rev-vdW-DF2 relaxation of a held top in our DFT code, with the learned potential PET-MAD choosing the steps (62 atoms): 83 s on 16 vCPUs (AMD EPYC).", "rev-vdW-DF2 force constants of an adsorbate by finite differences in our DFT code, 2 runs (62 atoms): 319 to 499 s each on 16 vCPUs (Intel Xeon)."]}